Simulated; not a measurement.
{"formula": "YTa2N4", "space_group": "Cmcm", "property": "band gap", "method": {"name": "HSE06, without phonons or spin–orbit coupling, but for the values that name the coupling", "program": "dft", "known_error": "In our tests HSE06 closed several narrow gaps, of up to 0.3 eV, and an optical one of 0.75 eV. A zero can also be false where the real crystal has a lower symmetry."}, "notes": ["The calculation keeps the crystal's symmetry, so it could miss a gap that needs orbitals or charges to order, or atoms to pair."], "values": {"band_gap_eV": 0.0, "band_gap_with_spin_orbit_eV": 0.0}, "structure": {"cell": {"a": 3.115, "b": 10.164, "c": 10.323}, "sites": [["Y", "4c", 0, 0.1166, 0.25], ["Ta", "8f", 0, 0.3711, 0.068], ["N", "4a", 0, 0, 0], ["N", "4c", 0, 0.4437, 0.25], ["N", "8f", 0, 0.2681, 0.6119]], "relaxed_in": "r²SCAN", "starting_structure": "a calculated one from the Open Quantum Materials Database"}, "ground_state": {"method": "r²SCAN", "program": "dft", "energy_above_hull_meV_per_atom": 0, "band_gap_eV": 0.0, "band_gap_with_spin_orbit_eV": 0.0, "magnetic_order": "none"}, "notes_on_the_results": {"notes": ["When HSE06 is made self-consistent with spin–orbit coupling, there is still no gap."]}, "run_times": {"this_property": ["HSE06 single point with band energies (14 atoms, 96 k-points, bands at 6 k-points): 91 s on 16 vCPUs (AMD EPYC).", "HSE06 single point (14 atoms, 96 k-points): 37 s on 16 vCPUs (AMD EPYC).", "r²SCAN+SOC single point with band energies (14 atoms, 192 k-points, with a search for the band edges over many further k-points): 17 s on 16 vCPUs (AMD EPYC).", "HSE06+SOC single point with band energies (14 atoms, 96 k-points, bands at 4 k-points): 4.7 min on 32 vCPUs (AMD EPYC).", "Together these used 3.2 vCPU-hours."]}}